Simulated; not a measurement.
{"material": "amorphous SiO₂/largely crystalline HfO₂ with an oxide layer of 50% Ca and 50% La, at 3.6×10¹⁴ cations/cm²", "family": "thinner and thicker dipole layers between amorphous silica and largely crystalline hafnia", "design": {"dopant": "Ca", "codopant": "La", "share": 50, "cations": 4}, "added_cations_1e14_per_cm2": {"Ca": 1.81, "La": 1.81}, "method": "Learned potentials made this structure. NEP89 quenched the two films, and PET-MAD relaxed them, and then, with every mass set to 25 u, melted the middle of the stack at 5000 K, held it at 3200 K for 4.5 ps, cooled it to 1400 K in 9 ps and then to 100 K, and relaxed it. r²SCAN at 500 eV (PAW, Γ point, dipole correction) then relaxed it for up to 12 steps, towards 0.12 eV/Å. Atoms tagged 0 stayed where the potentials put them, and those tagged 2 moved as one body. The undoped stacks' and crystalline oxides' values were calculated beforehand in the DFT code, with the same PAW files. A threshold shift is the vacuum step of a blank, which is the same stack with a layer of HfO₂, less this stack's. The blank's layer has as many cations as this one. What HSE06 adds to the blank is taken from a blank with eight. No cell was tested for whether bonds still join the silica to the hafnia.", "check_against_measurements": "At this dose the method failed its check. With La, Al and Y, mean shifts from the blank were 0.165 V off, where predicting no shift gives 0.166, though the three came out in the measured order. From the stack with no layer, which wasn't the check's zero, they were 0.05 V off. The measured values were interpolated or scaled from other doses, and the other elements and quantities are unchecked at this one. No measured shift was compared for Ca. Measured with La alone, in other stacks: −55 mV for each 10¹⁴/cm² (Suarez-Segovia et al., IEEE Electron Device Letters), and −0.35 V from a cap of unknown dose (Sato et al., VLSI Symposium 2008).", "limits": "There is no silicon channel, gate metal or fixed charge, and the layer was put at the interface by hand. The potentials have no explicit long-range electrostatics. PET-MAD's energies favour large dipoles more than r²SCAN's do, so it probably exaggerates differences between layers. The slab's free faces can set its gap. The melt's height is fixed by an assumed volume for each oxide, which the added thickness mostly repeats.", "note": "This is one small glass. Its step scatters from glass to glass by 0.6 to 1.2 V, depending on the layer, so only the mean of many is a prediction. A state's shares are as the DFT code divides it among the atoms, and another division would give other shares.", "zero_of_the_shifts": "The blank only adds HfO₂ to HfO₂, which should shift nothing, yet its vacuum step lies 0.21 ± 0.05 V from that of the stack with no layer, for an unknown cause. So the zero of these shifts is unsure by about that much, and those from the blank were mostly more negative than the measured ones.", "threshold_shift_of_all_cells_V": {"mean": -0.35, "standard_error": 0.078, "cells": 127, "mean_from_the_stack_with_no_layer": -0.136}, "r2SCAN": {"vacuum_step_hafnia_less_silica_eV": -1.698, "slab_gap_eV": 3.889, "highest_filled_state_shares": {"O": 0.95, "Si": 0.02, "Hf": 0.0, "Ca": 0.01, "La": 0.01}, "lowest_empty_state_shares": {"O": 0.4, "Si": 0.0, "Hf": 0.6, "Ca": 0.0, "La": 0.0}, "threshold_shift_V": 0.301, "largest_force_left_eV_per_angstrom": 0.084, "dopants": {"Ca": {"effective_coordination_number": 4.43, "oxygen_bond_angstrom": 2.344, "share_of_its_oxygens_on_Si": 0.75, "share_of_its_oxygens_on_Hf": 0.25}, "La": {"effective_coordination_number": 5.64, "oxygen_bond_angstrom": 2.505, "share_of_its_oxygens_on_Si": 0.54, "share_of_its_oxygens_on_Hf": 0.54}}, "Si_O_Si_bridges": 42, "oxygens_on_one_Si": 12, "O_O_bonds": 0}, "structure_from_the_learned_potentials": {"cell_angstrom": [10.5, 10.5, 28.0], "elements": "O Si Si Si O O O Si O O O Si Si O Si O Si Si Si O Si O O Si O O O Si Si O O O O O Si O O Si O O Si O O O O Si O O Si O O O O Si O Si O O O Si Si O O Si O O O O O O O O O O O O O O O Hf O O O Hf O O O Hf O O Hf O Hf O O O O Hf O O O Hf O O Hf O O Hf Hf Hf O O O Hf O Hf O O O O O Hf Hf Hf Hf O O O Hf Hf O O Hf O O O Hf Hf Hf O Hf O O O O O O Ca O Ca La La O", "tags": "001111000001101110010001101001100011101001111100110101001111100011011110122121111112121212212111211222211221211221212212121221111222122211212221111111111", "positions_angstrom": [[3.377, 3.662, 5.969], [4.443, 4.417, 6.953], [7.277, 6.708, 9.076], [3.768, 0.468, 14.647], [8.522, 7.022, 13.897], [2.509, 6.696, 12.169], [4.053, 10.207, 8.417], [3.452, 9.07, 7.414], [10.32, 10.194, 5.782], [0.429, 7.787, 7.065], [9.6, 4.135, 7.28], [3.114, 10.274, 11.971], [5.077, 0.185, 9.566], [0.727, 4.237, 5.325], [6.048, 5.226, 11.458], [5.152, 1.786, 9.452], [1.426, 7.707, 11.53], [1.226, 7.245, 8.414], [0.24, 4.218, 8.399], [3.864, 4.76, 13.468], [5.361, 7.169, 6.897], [0.87, 9.965, 8.237], [9.397, 2.346, 5.291], [7.927, 9.445, 10.217], [0.794, 1.358, 10.018], [4.699, 8.564, 6.51], [8.608, 2.991, 11.853], [9.644, 3.925, 5.693], [10.428, 0.563, 8.912], [1.969, 9.223, 11.629], [9.166, 10.397, 9.69], [4.219, 6.012, 6.83], [7.773, 5.666, 7.924], [6.551, 6.678, 5.905], [1.657, 2.174, 11.103], [5.27, 3.932, 10.852], [10.052, 3.822, 9.777], [0.819, 9.331, 6.737], [4.041, 2.016, 14.334], [2.749, 7.837, 8.252], [1.814, 3.294, 6.171], [6.551, 10.055, 9.555], [3.89, 9.976, 13.341], [2.298, 0.166, 15.311], [6.582, 4.755, 12.884], [3.927, 6.286, 12.932], [6.019, 4.172, 6.56], [0.948, 5.666, 8.51], [8.366, 2.386, 13.397], [7.81, 9.338, 11.828], [9.992, 1.498, 7.659], [8.191, 7.982, 9.489], [1.41, 1.772, 5.761], [4.364, 3.144, 9.807], [2.364, 9.515, 6.286], [7.235, 5.285, 6.415], [4.553, 7.271, 14.061], [2.888, 2.921, 10.415], [0.9, 7.59, 10.0], [9.825, 3.909, 11.373], [9.848, 6.359, 13.212], [4.112, 3.984, 8.477], [5.928, 7.349, 8.425], [10.37, 1.303, 6.077], [7.114, 5.782, 10.385], [0.741, 3.231, 11.958], [1.483, 3.366, 7.769], [9.549, 1.292, 13.596], [4.319, 10.296, 10.93], [9.693, 5.429, 11.86], [4.999, 6.451, 11.673], [8.346, 4.826, 5.298], [6.8, 2.038, 13.579], [3.422, 5.333, 20.891], [10.42, 0.082, 20.888], [8.662, 1.421, 19.029], [6.92, 7.86, 20.701], [8.674, 3.845, 18.094], [6.948, 1.585, 16.992], [3.247, 7.892, 18.568], [5.136, 6.933, 18.942], [1.693, 1.421, 18.98], [5.987, 4.361, 15.723], [10.421, 3.859, 22.277], [10.388, 0.96, 17.054], [8.669, 2.565, 22.648], [8.121, 9.738, 15.279], [1.671, 1.196, 21.171], [6.608, 9.615, 17.883], [5.17, 7.818, 22.656], [3.422, 3.858, 22.273], [0.456, 3.699, 16.644], [5.172, 1.195, 21.171], [0.022, 6.445, 17.022], [1.675, 6.584, 19.074], [8.799, 3.512, 14.503], [3.419, 2.607, 20.687], [8.443, 0.092, 16.987], [5.192, 1.557, 19.077], [1.675, 5.006, 22.708], [3.421, 0.08, 20.885], [8.671, 6.451, 21.188], [1.67, 2.565, 22.641], [3.485, 1.584, 17.121], [1.64, 5.222, 17.335], [8.671, 10.262, 22.704], [10.422, 5.335, 20.895], [7.075, 7.778, 18.507], [10.42, 9.115, 22.283], [1.877, 0.233, 17.284], [3.304, 6.684, 16.996], [5.171, 2.564, 22.643], [10.413, 2.61, 20.69], [5.422, 3.51, 14.027], [5.171, 5.004, 22.706], [10.36, 7.66, 18.557], [10.412, 7.862, 20.702], [8.668, 7.819, 22.663], [6.747, 6.706, 16.868], [6.92, 2.608, 20.688], [3.375, 4.214, 16.967], [8.67, 1.198, 21.173], [7.071, 2.812, 18.605], [5.173, 6.447, 21.184], [6.922, 3.857, 22.276], [1.373, 8.955, 18.082], [8.941, 8.927, 18.005], [0.132, 5.491, 14.316], [5.22, 0.424, 17.332], [3.421, 9.114, 22.28], [6.923, 5.334, 20.893], [1.672, 10.26, 22.702], [10.399, 2.668, 18.39], [5.17, 10.26, 22.702], [1.668, 7.819, 22.655], [8.673, 5.006, 22.709], [5.048, 5.481, 17.081], [3.474, 2.928, 18.578], [6.921, 9.113, 22.282], [1.619, 3.934, 18.872], [1.671, 6.448, 21.185], [6.922, 0.08, 20.888], [3.419, 7.858, 20.699], [8.635, 6.628, 19.112], [5.05, 10.297, 15.436], [0.152, 7.689, 12.572], [2.283, 1.154, 12.184], [9.508, 9.631, 13.396], [5.391, 4.088, 18.526], [0.571, 3.084, 14.406], [8.674, 5.276, 15.871], [6.349, 8.611, 13.896], [3.739, 9.674, 17.934]]}, "structure_after_r2SCAN": {"cell_angstrom": [10.5, 10.5, 28.0], "elements": "O Si Si Si O O O Si O O O Si Si O Si O Si Si Si O Si O O Si O O O Si Si O O O O O Si O O Si O O Si O O O O Si O O Si O O O O Si O Si O O O Si Si O O Si O O O O O O O O O O O O O O O Hf O O O Hf O O O Hf O O Hf O Hf O O O O Hf O O O Hf O O Hf O O Hf Hf Hf O O O Hf O Hf O O O O O Hf Hf Hf Hf O O O Hf Hf O O Hf O O O Hf Hf Hf O Hf O O O O O O Ca O Ca La La O", "tags": "001111000001101110010001101001100011101001111100110101001111100011011110122121111112121212212111211222211221211221212212121221111222122211212221111111111", "positions_angstrom": [[3.377, 3.662, 5.969], [4.443, 4.417, 6.953], [7.278, 6.712, 9.068], [3.745, 0.527, 14.613], [8.523, 7.054, 13.853], [2.524, 6.73, 12.131], [4.053, 10.207, 8.417], [3.452, 9.07, 7.414], [10.32, 10.194, 5.782], [0.429, 7.787, 7.065], [9.6, 4.135, 7.28], [3.096, 10.301, 11.95], [5.072, 0.199, 9.56], [0.727, 4.237, 5.325], [6.056, 5.247, 11.448], [5.14, 1.799, 9.464], [1.429, 7.731, 11.507], [1.226, 7.245, 8.414], [0.24, 4.218, 8.399], [3.88, 4.816, 13.447], [5.361, 7.169, 6.897], [0.87, 9.965, 8.237], [9.397, 2.346, 5.291], [7.92, 9.454, 10.193], [0.788, 1.377, 10.008], [4.699, 8.564, 6.51], [8.588, 3.039, 11.841], [9.644, 3.925, 5.693], [10.428, 0.563, 8.912], [1.955, 9.251, 11.596], [9.172, 10.398, 9.696], [4.219, 6.012, 6.83], [7.773, 5.666, 7.924], [6.551, 6.678, 5.905], [1.644, 2.203, 11.09], [5.256, 3.955, 10.867], [10.036, 3.825, 9.766], [0.819, 9.331, 6.737], [4.004, 2.072, 14.278], [2.749, 7.837, 8.252], [1.814, 3.294, 6.171], [6.547, 10.073, 9.543], [3.856, 10.011, 13.326], [2.278, 0.225, 15.283], [6.596, 4.788, 12.877], [3.936, 6.335, 12.9], [6.019, 4.172, 6.56], [0.948, 5.666, 8.51], [8.344, 2.395, 13.364], [7.8, 9.35, 11.806], [9.992, 1.498, 7.659], [8.187, 7.992, 9.477], [1.41, 1.772, 5.761], [4.358, 3.161, 9.814], [2.364, 9.515, 6.286], [7.235, 5.285, 6.415], [4.543, 7.332, 14.025], [2.876, 2.952, 10.415], [0.883, 7.604, 9.99], [9.812, 3.938, 11.355], [9.841, 6.381, 13.168], [4.112, 3.984, 8.477], [5.928, 7.349, 8.425], [10.37, 1.303, 6.077], [7.123, 5.784, 10.373], [0.724, 3.258, 11.944], [1.483, 3.366, 7.769], [9.528, 1.295, 13.522], [4.317, 10.31, 10.928], [9.685, 5.469, 11.81], [5.022, 6.49, 11.656], [8.346, 4.826, 5.298], [6.774, 2.059, 13.527], [3.431, 5.372, 20.845], [10.43, 0.12, 20.842], [8.668, 1.458, 18.992], [6.93, 7.899, 20.655], [8.68, 3.872, 18.049], [6.954, 1.61, 16.949], [3.248, 7.919, 18.518], [5.145, 6.96, 18.903], [1.7, 1.45, 18.94], [5.98, 4.386, 15.69], [10.431, 3.898, 22.23], [10.392, 0.988, 17.017], [8.679, 2.604, 22.602], [8.123, 9.775, 15.237], [1.68, 1.234, 21.124], [6.62, 9.645, 17.841], [5.18, 7.856, 22.61], [3.431, 3.896, 22.227], [0.464, 3.723, 16.597], [5.182, 1.233, 21.124], [0.038, 6.48, 16.965], [1.683, 6.606, 19.026], [8.785, 3.476, 14.508], [3.429, 2.645, 20.641], [8.445, 0.117, 16.94], [5.204, 1.589, 19.035], [1.684, 5.044, 22.661], [3.43, 0.118, 20.839], [8.68, 6.49, 21.142], [1.68, 2.604, 22.595], [3.49, 1.622, 17.086], [1.647, 5.247, 17.288], [8.681, 10.3, 22.658], [10.431, 5.374, 20.849], [7.088, 7.808, 18.461], [10.43, 9.153, 22.237], [1.883, 0.259, 17.26], [3.32, 6.724, 16.949], [5.18, 2.602, 22.596], [10.423, 2.649, 20.643], [5.414, 3.542, 13.993], [5.181, 5.043, 22.66], [10.366, 7.686, 18.502], [10.422, 7.9, 20.656], [8.678, 7.857, 22.617], [6.761, 6.733, 16.829], [6.929, 2.647, 20.642], [3.386, 4.248, 16.943], [8.68, 1.237, 21.127], [7.08, 2.839, 18.558], [5.183, 6.485, 21.138], [6.932, 3.896, 22.23], [1.384, 8.977, 18.052], [8.947, 8.945, 17.947], [0.105, 5.486, 14.264], [5.226, 0.449, 17.3], [3.431, 9.152, 22.234], [6.932, 5.372, 20.847], [1.682, 10.299, 22.655], [10.402, 2.697, 18.339], [5.179, 10.299, 22.656], [1.678, 7.857, 22.609], [8.682, 5.045, 22.662], [5.057, 5.517, 17.048], [3.484, 2.96, 18.537], [6.931, 9.151, 22.236], [1.612, 3.965, 18.827], [1.681, 6.486, 21.138], [6.931, 0.119, 20.842], [3.428, 7.897, 20.653], [8.646, 6.66, 19.069], [5.032, 10.373, 15.4], [0.168, 7.707, 12.563], [2.265, 1.178, 12.167], [9.515, 9.638, 13.363], [5.407, 4.12, 18.488], [0.544, 3.044, 14.389], [8.682, 5.299, 15.828], [6.344, 8.646, 13.814], [3.74, 9.702, 17.894]]}, "run_times": ["melt and quench of 2 cells with the learned potential PET-MAD, 64 runs (153 atoms): 2,078 to 5,791 s each on 4 vCPUs (AMD EPYC, Intel Xeon).", "r²SCAN relaxation, 127 runs (153 atoms): 92 to 796 s each on 16 vCPUs (AMD EPYC, Intel Xeon).", "HSE06 single point, 4 runs (153 atoms): 467 to 1,190 s each on 16 vCPUs (AMD EPYC, Intel Xeon)."]}